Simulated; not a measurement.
{"formula": "CuSbS2", "space_group": "Pnma", "property": "relaxed structure and ground state", "method": {"name": "AM05", "program": "VASP 6.6.1", "in_general": "The crystal is relaxed with density functional theory in VASP, a plane-wave PAW code, using AM05, a GGA functional, with spin. DFT starts from a learned potential's guess (PET-MAD or PET-OMat) where that lies near the starting structure, and from the starting structure too where the guess goes far. A few collinear magnetic orders are tried wherever a moment survives, and the relaxation keeps the starting symmetry unless such an order lowers it. All this is at 0 K, for perfectly ordered crystals, without zero-point energy, spin–orbit coupling, a Hubbard U or long-range dispersion forces. VASP gives the energies, forces and stresses, and our own optimiser moves the atoms and the cell, with the stress corrected for the finite cutoff."}, "values": {"volume_Å3_per_atom": 20.13, "density_g_per_cm3": 5.14, "band_gap_eV": 0.67, "least_direct_gap_eV": 0.93, "magnetic_order": "none"}, "structure": {"cell": {"a": 6.025, "b": 3.774, "c": 14.163}, "sites": [["Cu", "4c", 0.2477, 0.25, 0.1713], ["Sb", "4c", 0.2765, 0.25, 0.9404], ["S", "4c", 0.1226, 0.25, 0.3225], ["S", "4c", 0.3753, 0.25, 0.5962]], "relaxed_in": "AM05", "starting_structure": "a measured one from the Crystallography Open Database", "before_relaxation": {"space_group": "Pnma", "cell": {"a": 6.016, "b": 3.797, "c": 14.499}, "sites": [["Cu", "4c", 0.2463, 0.25, 0.1721], ["Sb", "4c", 0.2755, 0.25, 0.9364], ["S", "4c", 0.131, 0.25, 0.3213], ["S", "4c", 0.376, 0.25, 0.596]]}}, "measured": ["Measured at an unlisted temperature: a = 6.016 Å, b = 3.797 Å and c = 14.499 Å (Razmara et al., Mineralogical Magazine, 1997; COD 9009503). The relaxed volume is 2.8% smaller. In the measured cell, the relaxed fractional coordinates put every atom within 0.06 Å of its measured place."], "notes_on_the_results": {"notes": ["Relaxed CuSbS₂: space group Pnma, 16 atoms in the primitive cell, 20.13 Å³ per atom, 5.14 g/cm³", "Neighbours: Cu has 4 S (1 at 2.26, 1 at 2.27 and 2 at 2.29 Å) [CuS₄ tetrahedron]. Sb has 5 S (1 at 2.47, 2 at 2.59 and 2 at 3.04 Å) [1 more S at 3.64 Å]. S1 has 2 Cu at 2.26 and 2.27 Å (112° apart) and 2 Sb at 2.59 Å. S2 has 2 Cu at 2.29 Å and 3 Sb (1 at 2.47 and 2 at 3.04 Å). The shortest Cu–Sb distance is 3.28 Å, Sb–Sb 3.70 Å and Cu–Cu 3.75 Å.", "The strongest bonds, judged by their lengths, form layers, but the longer bonds between those, of which the shortest is Sb–S at 3.04 Å, add up to enough for the network to count as three-dimensional. They wouldn't if all were about 0.1 Å longer, so calling it three-dimensional says little about how firmly the layers hold.", "Elemental S couldn't be calculated in AM05, so there is no formation energy.", "Magnetism: no moments survive from a start with parallel spins.", "Band gap (AM05): 0.67 eV, indirect, from Γ to a point near k = (0.5, 0.47, 0.5). The least direct gap is 0.93 eV, at a point near k = (0.14, 0, 0). Here k is in the reciprocal axes of the conventional cell."]}, "run_times": {"this_calculation": ["VASP, AM05 single point, 2 runs (16 atoms): 57 s (16 k-points, spin-polarised, light settings) and 92 s (96 k-points) on 32 vCPUs.", "The learned potential PET-OMat, finite-difference Hessian to precondition DFT's relaxation, 2 runs (16 atoms): 8 to 11 s each on 4 vCPUs (AMD EPYC).", "VASP, AM05 relaxation, 2 runs (16 atoms): 3.7 min (72 k-points, 3 steps) and 5.1 min (30 k-points, 7 steps) on 32 vCPUs.", "VASP, AM05 single point with band energies (16 atoms, 72 k-points, bands at 152 k-points): 7.6 min on 32 vCPUs (AMD EPYC).", "Together these used 10 vCPU-hours."]}}